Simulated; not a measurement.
{"conductor": "HfN (rock salt)", "space_group": "Fm-3m (225)", "shape": "a free-standing wire along [100]", "atoms_in_the_bare_cut's_repeat": "Hf16N16", "nominal_diameter_nm_at_r²SCAN's_lattice": 1.02, "series": ["The wires of HfN (rock salt) along [100]"], "about": "The ballistic conductance counts the channels that are open along the current, with the atoms at rest. It's the most that this perfect periodic structure could pass, with ideal contacts, and isn't a resistivity: a real line conducts far less once it's longer than a mean free path, and roughness can scatter its surface's states most.", "method": "Plane-wave PAW DFT in VASP, in r²SCAN, PBEsol, RPBE and PBEsol+SOC, at 450 eV, with the datasets N and Hf_pv, about 11 Å of vacuum and no dipole correction. The structure is r²SCAN's, and in PBEsol and RPBE it's scaled evenly to that method's own bulk volume, without being relaxed again. PBEsol+SOC adds spin–orbit coupling to PBEsol's converged potential, without further self-consistency. The self-consistent run, which gives the work function, has a Gaussian smearing of 0.06 eV, and k-points that span 60 Å or more. In its fixed potential we took the bands and their slopes at 42 k-points in r²SCAN, on a mesh that is 3 times as fine near the Fermi level. Our own script then continued each level linearly across its cell of that mesh, found the chemical potential at 300 K, and averaged the number of open channels over the electrons' energies. The bulk's values are calculated likewise, along the same direction. The nominal diameter and cross-section are those of a cylinder that holds the conductor's atoms at the bulk's mean volume for an atom. The excess energy is at 0 K, over as much of the bulk crystal as its atoms make. 1 fΩ m² is 10⁻¹⁵ Ω m², and one quantum is 77.5 µS.", "structure_found_by": "Of the round cuts of about this diameter through the crystal, we took the one that breaks the fewest bonds for its girth and keeps near the formula, by a count of bonds and not by DFT. It keeps r²SCAN's bulk lattice along its axis, in the shortest repeat. PBEsol relaxed all its atoms, both as cut and from a shaken start with no symmetry. The shaken one ended no lower, to within 9 meV, so r²SCAN then relaxed the other. Longer repeats and other packings weren't searched, so it needn't be the lowest form, and a real wire might reconstruct or break up. r²SCAN's relaxation has 0.1 eV of smearing, and k-points that span 80 Å or more. With those it also tried a start with parallel moments and one with mixed signs. No moment of 0.1 μB stayed that lowers the cell by 3 meV, so the final runs start with no spin.", "tests": "Our sums gave free electrons' exact conductance within 1% in one, two and three dimensions, but they can miscount at a node or a small gap, usually upwards, unless the mesh there is very fine. Several metals' bulk conductances are within about 1% of those that a second code, our DFT code, gave by another method, and CoSi's and CuAl2's within 3%. A finer mesh moved most tested bulks' by at most about 1%. In six wires, of Cu, Ru, Mo, NiAl, CoSi and NbAs, a cutoff of 600 eV, 5 Å more vacuum or denser k-points in the self-consistent run moved r²SCAN's conductance by at most 1.3%, its excess energy by 0.2% and its work function by 0.09 eV (2%). Two other settings matter more. ", "lab_check": "The conductance hasn't been checked against measurements. The work functions missed our check, on 24 clean faces of ten elements, in films of 1.5 nm or more, against Derry, Kern and Worth's recommended values (as arXiv:1902.07811 quotes them). On average r²SCAN's were 0.28 eV (5.9%) off, PBEsol's 0.20 eV (4.2%) and RPBE's 0.41 eV (8.7%), mostly too low, where our mark was 5%. Their changes between faces were 38 to 43% off, against a mark of 35%, though about 89% had the right sign.", "results": {"r²SCAN": {"ballistic_conductance_along": {"[100]": {"in_quanta_of_2e2_over_h": 8.57, "per_area_of_the_cross_section_per_fOhm_m2": 0.817, "the_bulk's_per_fOhm_m2": 1.07, "over_the_bulk's": 0.763, "quanta_with_the_chemical_potential_shifted_by_eV": {"-0.2": 9.03, "-0.1": 8.96, "+0.1": 10.3, "+0.2": 11.8}, "conductivity_over_the_bulk's_if_all_states_had_one_lifetime": 0.539}}, "density_of_states_at_the_chemical_potential_per_eV_and_atom_of_the_conductor": 0.503, "the_bulk's_density_of_states": 0.293, "work_function_eV": 2.29, "excess_energy_eV_per_atom": 0.594, "excess_energy_per_nominal_surface_J_m2": 2.11}, "PBEsol": {"lengths_scaled_by": 0.9955, "ballistic_conductance_along": {"[100]": {"in_quanta_of_2e2_over_h": 10.3, "per_area_of_the_cross_section_per_fOhm_m2": 0.995, "the_bulk's_per_fOhm_m2": 1.08, "over_the_bulk's": 0.923, "quanta_with_the_chemical_potential_shifted_by_eV": {"-0.2": 9.0, "-0.1": 9.08, "+0.1": 11.1, "+0.2": 12.2}, "conductivity_over_the_bulk's_if_all_states_had_one_lifetime": 0.545}}, "density_of_states_at_the_chemical_potential_per_eV_and_atom_of_the_conductor": 0.737, "the_bulk's_density_of_states": 0.297, "work_function_eV": 2.42, "excess_energy_eV_per_atom": 0.608, "excess_energy_per_nominal_surface_J_m2": 2.18}, "RPBE": {"lengths_scaled_by": 1.0108, "ballistic_conductance_along": {"[100]": {"in_quanta_of_2e2_over_h": 10.2, "per_area_of_the_cross_section_per_fOhm_m2": 0.955, "the_bulk's_per_fOhm_m2": 1.04, "over_the_bulk's": 0.916, "quanta_with_the_chemical_potential_shifted_by_eV": {"-0.2": 9.1, "-0.1": 9.18, "+0.1": 11.0, "+0.2": 12.1}, "conductivity_over_the_bulk's_if_all_states_had_one_lifetime": 0.554}}, "density_of_states_at_the_chemical_potential_per_eV_and_atom_of_the_conductor": 0.703, "the_bulk's_density_of_states": 0.315, "work_function_eV": 2.39, "excess_energy_eV_per_atom": 0.472, "excess_energy_per_nominal_surface_J_m2": 1.65}, "PBEsol+SOC": {"lengths_scaled_by": 0.9955, "ballistic_conductance_along": {"[100]": {"in_quanta_of_2e2_over_h": 10.0, "per_area_of_the_cross_section_per_fOhm_m2": 0.967, "the_bulk's_per_fOhm_m2": 1.05, "over_the_bulk's": 0.921, "quanta_with_the_chemical_potential_shifted_by_eV": {"-0.2": 8.95, "-0.1": 9.75, "+0.1": 10.9, "+0.2": 11.1}, "conductivity_over_the_bulk's_if_all_states_had_one_lifetime": 0.519}}, "density_of_states_at_the_chemical_potential_per_eV_and_atom_of_the_conductor": 0.596, "the_bulk's_density_of_states": 0.295}}, "agreement_on_the_conductance_per_area": {"[100]": {"range_across_methods_as_percent_of_their_mean": 19, "it_is": "below the bulk's in every method"}}, "inside_the_wire": {"about": "In r²SCAN. The shares of the conductance along [100] weigh each state by its projections on the atoms' spheres, which favour d orbitals.", "a_bond_joins_atoms_of_the_ideal_cut_within_A": 2.7, "percent_of_the_bulk's_bonds_lost": 17, "mean_change_in_a_bond's_length_percent": -0.9, "widest_distance_across_between_nuclei_A": 9.3, "percent_of_atoms_that_lost_a_bond": 75, "percent_of_the_conductance_on_those": 71}, "structure_in_r²SCAN": {"repeat_A": [[4.5065, 0.0, 0.0]], "currents'_directions": {"[100]": [1.0, 0.0, 0.0]}, "atoms_A": [["Hf", 0.0, 3.555, 8.92], ["N", 2.253, 3.549, 8.921], ["Hf", 2.253, 5.15, 10.517], ["N", 0.0, 5.15, 10.52], ["Hf", 2.253, 5.15, 7.323], ["N", 0.0, 5.15, 7.32], ["Hf", 0.0, 6.745, 8.92], ["N", 2.253, 6.751, 8.92], ["Hf", 2.254, 2.073, 10.479], ["N", 0.0, 1.878, 10.589], ["Hf", 2.253, 2.074, 7.361], ["Hf", 0.0, 3.591, 11.996], ["N", 0.0, 1.878, 7.251], ["N", 2.254, 3.477, 12.193], ["Hf", 0.0, 3.591, 5.844], ["N", 2.253, 3.477, 5.647], ["Hf", 0.0, 6.709, 11.996], ["N", 2.253, 6.823, 12.193], ["Hf", 2.253, 8.226, 10.479], ["N", 0.0, 8.422, 10.589], ["Hf", 0.0, 6.709, 5.844], ["N", 2.253, 6.823, 5.647], ["Hf", 2.253, 8.227, 7.361], ["N", 0.0, 8.422, 7.251], ["Hf", 0.0, 0.63, 8.92], ["N", 2.253, 0.498, 8.921], ["Hf", 2.254, 5.15, 13.438], ["N", 0.0, 5.15, 13.57], ["Hf", 2.253, 5.15, 4.402], ["N", 0.0, 5.15, 4.27], ["Hf", 0.0, 9.67, 8.92], ["N", 2.253, 9.802, 8.919]]}, "run_times": ["r²SCAN relaxation of a bulk crystal, in VASP, 2 runs (2 atoms): 39 to 47 s each on 16 vCPUs (AMD EPYC, Intel Xeon).", "r²SCAN bands of a bulk crystal, in VASP (2 atoms): 215 s on 16 vCPUs (AMD EPYC).", "PBEsol relaxation of a bulk crystal, in VASP, 2 runs (2 atoms): 14 to 15 s each on 16 vCPUs (AMD EPYC, Intel Xeon).", "PBEsol bands of a bulk crystal, in VASP (2 atoms): 119 s on 16 vCPUs (AMD EPYC).", "RPBE relaxation of a bulk crystal, in VASP, 2 runs (2 atoms): 7 to 13 s each on 16 vCPUs (AMD EPYC).", "RPBE bands of a bulk crystal, in VASP (2 atoms): 96 s on 16 vCPUs (Intel Xeon).", "PBEsol bands with spin–orbit coupling of a bulk crystal, in VASP (2 atoms): 427 s on 16 vCPUs (Intel Xeon).", "PBEsol relaxation of a wire, in VASP, 2 runs (32 atoms): 425 to 887 s each on 32 vCPUs (AMD EPYC).", "r²SCAN relaxation of a wire, in VASP (32 atoms): 1,555 s on 32 vCPUs (AMD EPYC).", "r²SCAN single point of a wire, in VASP, 2 runs (32 atoms): 1,182 to 1,808 s each on 32 vCPUs (AMD EPYC, Intel Xeon).", "r²SCAN bands of a wire, in VASP (32 atoms): 1,254 s on 32 vCPUs (AMD EPYC).", "r²SCAN single point of a bulk crystal, in VASP (2 atoms): 57 s on 16 vCPUs (AMD EPYC).", "PBEsol bands of a wire, in VASP (32 atoms): 1,087 s on 32 vCPUs (AMD EPYC).", "PBEsol single point of a bulk crystal, in VASP (2 atoms): 23 s on 16 vCPUs (Intel Xeon).", "RPBE bands of a wire, in VASP (32 atoms): 1,207 s on 32 vCPUs (Intel Xeon).", "RPBE single point of a bulk crystal, in VASP (2 atoms): 27 s on 16 vCPUs (AMD EPYC).", "PBEsol bands with spin–orbit coupling of a wire, in VASP (32 atoms): 4,612 s on 32 vCPUs (AMD EPYC)."]}